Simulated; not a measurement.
{"formula": "V3Se4", "space_group": "P6_3/m", "property": "altermagnetism and spin splitting", "method": {"name": "r²SCAN", "program": "dft", "known_error": "Its classing of a given order agreed with a second analysis for all 137 antiferromagnets in our tests, so it is as sure as the calculated order and structure."}, "notes": ["These values belong to the calculated collinear order, which may well not be the real one, and another order would have others.", "In the calculated order, spins are opposed in half of the V–V pairs at 3.21 Å and in 2/3 at 3.26 Å. The real crystal's pattern can be another.", "The remaining notes are on the crystal's structure and ground state.", "Without a U, r²SCAN can turn an insulating sulfide or selenide with moments into a metal, as r²SCAN did GaV₄S₈ in our tests, though most such metals had no gap in HSE06 either.", "r²SCAN can give a metal moments that are too large, or that the real one lacks, and can choose the wrong order.", "r²SCAN's large moments on V made several metals' volumes over 5% too large in our tests."], "caution": "The crystal's structure or ground state is in some doubt; see the notes after the results.", "structure": {"cell": {"a": 9.745, "c": 3.648}, "sites": [["V", "6h", 0.4878, 0.1289, 0.25], ["Se", "2c", "1/3", "2/3", 0.25], ["Se", "6h", 0.3501, 0.3049, 0.25]], "relaxed_in": "r²SCAN", "starting_structure": "a guess, made by putting other elements into another crystal's structure, and relaxing or resizing it with learned potentials"}, "values": {"is_altermagnet": false, "largest_spin_moment_within_a_sphere_μB": 1.92}, "ground_state": {"method": "r²SCAN", "program": "dft", "energy_above_hull_meV_per_atom": 51, "magnetic_order": "antiferromagnetic"}, "notes_on_the_results": {"notes": ["It isn't an altermagnet, since a translation takes one spin's atoms to the other's, which makes the two spins' bands the same at every k-point. None of the orders that were searched is one.", "The remaining notes are on the crystal's structure and ground state.", "The crystal lies 51 meV per atom above another structure of this formula, a measured one (COD 1538612) in space group C2/m.", "A non-collinear magnetic order, of which none was calculated, is likely to be lower.", "In its magnetic order, a distortion strains the crystal by up to 1.0% and shifts atoms by up to 0.05 Å, which is averaged out in the structure that is given."]}}